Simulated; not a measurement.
{"formula": "TiAgIn", "space_group": "Cmcm", "property": "plasma frequency and Fermi velocity", "method": {"name": "r²SCAN", "program": "The DFT code and BoltzTraP2 26.3.1", "known_error": "In our tests on 28 metals, its plasma frequencies missed the measured ones by 13% in the median and were mostly too high, most of all in the magnets Fe and FeSn, at 1.7 and 2.6 times the measured."}, "notes": ["BoltzTraP2 interpolated the bands from 1887 irreducible k-points. The sums over the Fermi surface are at 300 K, without spin–orbit coupling. The plasma frequency is Drude's, unscreened. All electrons are taken to have one mean free path λ, which isn't calculated. Correlations that make electrons heavier are left out.", "These are the figures of the magnetic order that is given, and can change much with that order."], "caution": "The crystal's structure or ground state is in some doubt; see the notes after the results.", "structure": {"cell": {"a": 4.292, "b": 12.21, "c": 4.23}, "sites": [["Ti", "4c", 0, 0.0822, 0.25], ["Ag", "4c", 0, 0.7504, 0.25], ["In", "4c", 0, 0.4089, 0.25]], "relaxed_in": "r²SCAN", "starting_structure": "a calculated one from the Alexandria database"}, "values": {"plasma_frequency_eV": 2.28, "rms_fermi_velocity_1e5_m_per_s": 3.22, "resistivity_times_mean_free_path_1e-16_ohm_m2": 32.6, "lowest_plasma_frequency_eV": 1.81, "highest_plasma_frequency_eV": 2.73, "resistivity_times_mean_free_path_along_best_axis_1e-16_ohm_m2": 24.3, "resistivity_times_mean_free_path_along_worst_axis_1e-16_ohm_m2": 47.6}, "ground_state": {"method": "r²SCAN", "program": "dft", "energy_above_hull_meV_per_atom": 64, "magnetic_order": "antiferromagnetic"}, "notes_on_the_results": {"notes": ["The plasma frequency is 2.73 eV along c, 2.20 along a and 1.81 along b, with a root mean square of 2.28. On their own k-mesh, these sums have 0.35 states per eV and atom at the Fermi level.", "The resistivity times λ is 24.3 × 10⁻¹⁶ Ω m² along c, 33.5 along a and 47.6 along b, with a harmonic mean of 32.6.", "The remaining notes are on the crystal's structure and ground state.", "Only some starts reach its moments, and DFT often gives such a metal moments that the real one lacks, so this one's may not be real.", "In its magnetic order, a distortion strains the crystal by up to 0.5%, which is averaged out in the structure that is given."]}, "run_times": {"this_property": ["r²SCAN single point with band energies, 10 runs (12 atoms, 384 k-points, spin-polarised): from 35 s (bands at 257 k-points) to 2.9 min (bands at 629 k-points) on 16 vCPUs, summing to 9.8 min.", "BoltzTraP2, band interpolation and Boltzmann transport, 4 runs (12 atoms): from 4 s (14 bands, 112 irreducible k-points) to 17 s (16 bands, 1,887 irreducible k-points) on 4 vCPUs (Intel Xeon), summing to 31 s.", "Together these used 2.7 vCPU-hours."]}}